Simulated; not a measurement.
{"formula": "FeOTe", "space_group": "Cmmm", "property": "magnetic ordering temperature, exchange couplings and magnons", "method": {"name": "r²SCAN linear response, with a classical Monte Carlo", "program": "The DFT code and UppASD 6.0.2"}, "notes": ["These values belong to the calculated collinear order, which may well not be the real one, and another order would have others.", "The spins are turned slightly, with all the electrons free to relax, and the energy is mapped on E = −Σ J e·e over pairs of unit vectors, so a positive J favours parallel spins.", "The Curie–Weiss temperature is much rougher than an ordering temperature, and can have the wrong sign where couplings compete.", "A coupling's neighbours are the number of such pairs that an atom of its first site has, on average.", "The values leave out spin–orbit coupling.", "The remaining notes are on the crystal's structure and ground state.", "Without a U, r²SCAN can turn an insulating oxide or halide with moments into a metal.", "r²SCAN can give a metal moments that are too large, or that the real one lacks, and can choose the wrong order."], "caution": "Some of these results are doubtful; see the notes after them.", "values": {"neel_temperature_K": 384, "mean_field_temperature_K": 556, "curie_weiss_temperature_K": -479, "model_keeps_the_order": true, "magnon_bandwidth_meV": 85, "fastest_magnon_speed_km_per_s": 41, "slowest_magnon_speed_km_per_s": 22, "mean_spins_with_what_they_induce_μB": {"Fe": 4.18}, "chief_couplings": [{"pair": "Fe–Fe", "distance_Å": 2.96, "neighbours": 2, "spins": "parallel", "J_meV": 6.7}, {"pair": "Fe–Fe", "distance_Å": 2.96, "neighbours": 2, "spins": "opposed", "J_meV": 0.5}, {"pair": "Fe–Fe", "distance_Å": 3.87, "neighbours": 2, "spins": "opposed", "J_meV": -33.6}, {"pair": "Fe–Fe", "distance_Å": 4.49, "neighbours": 2, "spins": "opposed", "J_meV": -9.8}, {"pair": "Fe–Fe", "distance_Å": 5.87, "neighbours": 2, "spins": "opposed", "J_meV": -28.5}, {"pair": "Fe–Fe", "distance_Å": 6.58, "neighbours": 4, "spins": "parallel", "J_meV": 1.4}, {"pair": "Fe–Fe", "distance_Å": 6.58, "neighbours": 4, "spins": "opposed", "J_meV": 0.9}, {"pair": "Fe–Fe", "distance_Å": 7.03, "neighbours": 4, "spins": "parallel", "J_meV": -0.9}]}, "structure": {"cell": {"a": 3.868, "b": 4.494, "c": 5.869}, "sites": [["Fe", "2a", 0, 0, 0], ["O", "2b", 0.5, 0, 0], ["Te", "2d", 0, 0, 0.5]], "relaxed_in": "r²SCAN", "starting_structure": "a calculated one from the Alexandria database"}, "ground_state": {"method": "r²SCAN", "program": "dft", "energy_above_hull_meV_per_atom": 214, "magnetic_order": "antiferromagnetic", "kind_of_order_is_decided_in_this_method": null}, "notes_on_the_results": {"notes": ["An oxide or a halide without a gap is often a false metal, whose couplings can be far from the real crystal's.", "In this calculation it is a metal.", "All of one atom's couplings add up to: Fe +160 meV. In such a sum each counts as positive where it favours this order. The model fades them out between 12 and 24 Å, and each sum is of the faded ones, though the chief couplings are given whole. Pairs that the crystal's symmetry relates have different couplings in this order, which no Heisenberg model on a rigid lattice would give. The couplings are therefore averaged for all but the magnons, and then add up to: Fe +144 meV. In the model, parallel spins lie 134 meV per spin above this order, with the structure held.", "In the model this order is stable against every small turn, so no spiral, canting or other order lies lower.", "The magnons are from linear spin-wave theory without anisotropy. The higher magnons would be broadened by the electrons' spin flips.", "The response is on a k-mesh of 539 points, with a smearing of 0.1 eV.", "A metal's distant couplings converge slowly. In our test on 142 metals of up to 16 atoms, by the force theorem, a k-mesh 1.5 times as fine, with the couplings faded out by 36 Å, changed the mean-field temperature by a median 1%. It changed those stiffnesses and magnon speeds that we would give as values by a median 3%, and one in ten by over 14%, and it reversed the order's stability against small turns in 9 of the metals.", "The remaining notes are on the crystal's structure and ground state.", "Whether the kind of order is decided isn't given, since it didn't pass our checks.", "The crystal's relaxation began in space group Pmmn with 6 atoms in the primitive cell, and ended within 0.03 Å of the higher symmetry of space group Cmmm."]}, "run_times": {"this_property": ["r²SCAN single point (12 atoms, 75 k-points, spin-polarised, light settings): 26 s on 4 vCPUs (Intel Xeon).", "r²SCAN single point with exchange couplings (12 atoms, 539 k-points, spin-polarised): 9.0 min on 16 vCPUs (Intel Xeon).", "UppASD, classical Heisenberg Monte Carlo temperature scan with the model's ground state and spin waves (4 spins and 2,252 couplings per cell, supercells of some thousands of spins): 7.5 min on 2 vCPUs (AMD EPYC).", "Together these used 2.7 vCPU-hours."]}}